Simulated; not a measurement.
{"formula": "YHfF7", "space_group": "P2_1", "property": "electronic permittivity and Born charges", "method": {"name": "HSE06 perturbation theory, with the ions held, on the structure from r²SCAN", "program": "dft", "known_error": "In our tests of HSE06 on 19 crystals without moments, the electronic permittivity was typically 2% from the measured one, and at worst 35% too low."}, "notes": ["The indices and the reflectance, at normal incidence, hold well below the gap and above the vibrations, and the polarisability is by Clausius and Mossotti's relation. A single permittivity is a mean over directions, and the single index and the reflectance follow from the mean electronic permittivity. The principal indices are listed lowest first, and the birefringence is their spread.", "Tensors have x along a and y in the plane of a and b, and a Born tensor is that of the atom at its site's listed position, with a row for each direction of the field. An element's sites are numbered in the structure's order.", "The structure's stability wasn't tested in HSE06.", "The values leave out spin–orbit coupling.", "The remaining notes are on the crystal's structure and ground state.", "The gap of a halide in r²SCAN is typically 25 to 35% too narrow, by our tests."], "structure": {"cell": {"a": 6.021, "b": 5.748, "c": 8.196, "beta": 103.04}, "sites": [["Y", "2a", 0.153, 0, 0.1872], ["Hf", "2a", 0.3154, 0.9922, 0.7256], ["F", "2a", 0.04, 0.2955, 0.0186], ["F", "2a", 0.0686, 0.2299, 0.7086], ["F", "2a", 0.0999, 0.7222, 0.7089], ["F", "2a", 0.2662, -0.0019, 0.4767], ["F", "2a", 0.3629, 0.9898, 0.9748], ["F", "2a", 0.4395, 0.2535, 0.2655], ["F", "2a", 0.4337, 0.729, 0.2546]], "relaxed_in": "r²SCAN", "starting_structure": "a calculated one from the Materials Project"}, "values": {"electronic_permittivity": 2.12, "refractive_index": 1.46, "principal_refractive_indices": [1.45, 1.456, 1.46], "birefringence": 0.01, "reflectance_below_the_gap": 0.034, "electronic_polarisability_Å3_per_formula_unit": 8.95, "electronic_permittivity_tensor": [[2.1, 0, -0.01], [0, 2.12, 0], [-0.01, 0, 2.13]], "born_charges_e": [{"site": "Y", "mean": 3.93, "tensor": [[3.8, 0.04, 0.01], [0.05, 3.99, 0.05], [-0.03, -0.04, 3.99]]}, {"site": "Hf", "mean": 4.65, "tensor": [[4.68, 0, -0.09], [-0.04, 4.6, 0.01], [-0.05, -0.02, 4.68]]}, {"site": "F1", "mean": -1.2, "tensor": [[-0.86, 0.3, -0.24], [0.29, -1.39, 0.63], [-0.19, 0.59, -1.35]]}, {"site": "F2", "mean": -1.21, "tensor": [[-1.46, 0.81, 0.1], [0.84, -1.44, -0.07], [0.08, -0.07, -0.72]]}, {"site": "F3", "mean": -1.21, "tensor": [[-1.42, -0.83, 0.13], [-0.8, -1.49, 0.08], [0.11, 0.07, -0.72]]}, {"site": "F4", "mean": -1.28, "tensor": [[-0.67, -0.01, 0.07], [0, -0.65, 0.03], [0.05, 0.02, -2.5]]}, {"site": "F5", "mean": -1.17, "tensor": [[-0.88, 0.01, 0.37], [0, -0.67, -0.01], [0.36, 0, -1.95]]}, {"site": "F6", "mean": -1.26, "tensor": [[-1.61, -0.9, -0.17], [-0.89, -1.47, -0.15], [-0.17, -0.17, -0.71]]}, {"site": "F7", "mean": -1.25, "tensor": [[-1.57, 0.86, -0.17], [0.91, -1.48, 0.18], [-0.17, 0.17, -0.71]]}]}, "ground_state": {"method": "r²SCAN", "program": "dft", "energy_above_hull_meV_per_atom": 14, "magnetic_order": "none"}, "run_times": {"this_property": ["HSE06 single point (18 atoms, 12 k-points): 23 s on 16 vCPUs (AMD EPYC).", "HSE06 DFPT permittivity and Born charges with their ground state (18 atoms, 12 k-points, further k-points of its own for the field's response): 65 s on 16 vCPUs (AMD EPYC).", "Together these used 23 vCPU-minutes."]}}